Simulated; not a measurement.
{"formula": "Sr2LaNbO6", "space_group": "P2_1/c", "property": "band gap", "method": {"name": "HSE06, without phonons or spin–orbit coupling, but for the values that name the coupling", "program": "dft"}, "notes": ["HSE06's band edges were sought on its k-mesh, at points where the ground state's bands lie at or near their edges, and where its own levels pointed to a narrower gap. So a place that symmetry doesn't fix is usually taken from those bands, and is only rough.", "Coordinates of k are in the reciprocal axes of the conventional cell."], "caution": "The crystal's structure or ground state is in some doubt; see the notes after the results.", "structure": {"cell": {"a": 5.887, "b": 6.072, "c": 10.249, "beta": 124.71}, "sites": [["Sr", "4e", 0.2609, 0.0475, 0.7475], ["La", "2a", 0, 0, 0], ["Nb", "2d", 0.5, 0, 0.5], ["O", "4e", 0.1738, 0.042, 0.2749], ["O", "4e", 0.2743, 0.6825, 0.0484], ["O", "4e", 0.3832, 0.2281, 0.0606]], "relaxed_in": "r²SCAN", "starting_structure": "a calculated one from the Alexandria database"}, "values": {"band_gap_eV": 4.74, "gap_type": "indirect", "valence_top_at": "zone-boundary point k = (0.5, 0, 0)", "conduction_bottom_at": "Γ", "least_direct_gap_eV": 4.93, "least_direct_gap_at": "near k = (0.06, 0, −0.01)", "band_gap_with_spin_orbit_eV": 4.74}, "ground_state": {"method": "r²SCAN", "program": "dft", "energy_above_hull_meV_per_atom": 16, "band_gap_eV": 3.73, "magnetic_order": "none"}, "notes_on_the_results": {"notes": ["Spin–orbit coupling doesn't change the gap in r²SCAN on this structure, and so is taken not to change HSE06's.", "The remaining notes are on the crystal's structure and ground state.", "Learned potentials relaxed some other structures of this formula and put them higher, and DFT didn't calculate them, so one may still be lower."], "on_the_method": {"known_error": "In our tests on 35 oxides of early transition metals to which it gave over 4 eV, HSE06's gap was always wider than the measured one, mostly an edge of absorption, by 1.0 eV on average."}}, "run_times": {"this_property": ["HSE06 single point with band energies (20 atoms, 24 k-points, bands at 7 k-points): 50 s on 16 vCPUs (AMD EPYC).", "r²SCAN+SOC single point with band energies (20 atoms, 36 k-points, with a search for the band edges over many further k-points): 37 s on 16 vCPUs (AMD EPYC).", "Together these used 23 vCPU-minutes.", "Of these, the runs added for a study of the band edges with spin–orbit coupling (methods run: r²SCAN+SOC) used 9.9 vCPU-minutes.", "A calculation may also rest on runs that weren't added for it."]}}